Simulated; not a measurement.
{"series": "A radical takes an atom from the surface (the etchant: Br; the atom's end groups: H; the atom's bonds to the solid: 3; the kind of bond: an end group's)", "what_changes": "the surface and its site", "about": "These values are gathered from the members' own records, and the series may have further members that aren't given here. A pair of members is compared in the methods that have both. The methods disagree on it if two put it in opposite orders, each by more than any stated margin, and it's otherwise too close to tell if one is within that margin. Signs are counted likewise. A percentage is null where the mean size is within the margin. Agreement between methods doesn't show that they're right.", "quantities": [{"quantity": "the largest rise on the whole way from the reactants to the products, any desorption included, in eV", "methods_and_checks": ["Plane-wave PAW DFT on slabs in the DFT code, with no zero-point terms. A learned potential proposed the structures, r²SCAN+rVV10 converged them, and any other method is a single point on those. For five abstractions of H from silanes and germane by H or Br atoms in the gas, whose measured activation energies are 0.03 to 0.22 eV, r²SCAN+rVV10 and HSE06-D3(BJ) gave no barrier, and CCSD(T) on r²SCAN+rVV10's paths was 67% too low, so all missed our mark. RPBE has no dispersion term, so can put a state that dispersion binds, as it does a large adsorbed molecule, far too high. The methods' agreement is therefore also counted without it. A value “on a cluster” is a hybrid's on the slab, corrected to the named method on a cluster that is cut from it, and so isn't independent of that hybrid's."], "members": [{"member": "4H-SiC(000-1), with one H on each top C atom; site 1; (*Si)₃CH; bond to H", "note": "No saddle was found. Its own record lists a doubt. It rests on a state in which the gas has taken part of an electron from the slab with no covalent bond, which semilocal DFT probably puts too low.", "r²SCAN+rVV10": 1.31, "HSE06-D3(BJ)": 1.14, "rev-vdW-DF2": 1.48, "RPBE": 1.14}, {"member": "diamond(100)-(2×1), with one H on each dimer atom; site 1; (*C)₂(*CH)CH; bond to H", "note": "No saddle was found. Its own record lists a doubt. It rests on a state in which the gas has taken part of an electron from the slab with no covalent bond, which semilocal DFT probably puts too low.", "r²SCAN+rVV10": 1.32, "CCSD(T) on a cluster": 1.23, "HSE06-D3(BJ)": 1.23, "rev-vdW-DF2": 1.46, "RPBE": 1.08, "ωB97M-V on a cluster": 1.32}, {"member": "diamond(111), with one H on each top C atom; site 1; (*C)₃CH; bond to H", "note": "No saddle was found. Its own record lists a doubt. It rests on a state in which the gas has taken part of an electron from the slab with no covalent bond, which semilocal DFT probably puts too low.", "r²SCAN+rVV10": 1.41, "HSE06-D3(BJ)": 1.16, "rev-vdW-DF2": 1.51, "RPBE": 1.14}], "agreement": {"margin": 0.03, "all methods but RPBE and CCSD(T) on a cluster and ωB97M-V on a cluster": {"on_each_member's_sign": {"agree": 3, "disagree": 0}, "on_each_pair's_order": {"agree": 0, "disagree": 1, "too_close_to_tell": 2}}, "all methods": {"on_each_member's_sign": {"agree": 3, "disagree": 0}, "on_each_pair's_order": {"agree": 0, "disagree": 2, "too_close_to_tell": 1}}, "HSE06-D3(BJ) against r²SCAN+rVV10": {"on_each_member's_sign": {"agree": 3, "disagree": 0}, "on_each_pair's_order": {"agree": 0, "disagree": 1, "too_close_to_tell": 2}, "mean_difference": -0.17, "mean_absolute_difference_as_percent_of_the_mean_size": 12.6, "mean_absolute_difference_in_changes_between_members_as_percent_of_their_mean_size": 160.0}, "rev-vdW-DF2 against r²SCAN+rVV10": {"on_each_member's_sign": {"agree": 3, "disagree": 0}, "on_each_pair's_order": {"agree": 1, "disagree": 0, "too_close_to_tell": 2}, "mean_difference": 0.137, "mean_absolute_difference_as_percent_of_the_mean_size": 10.1, "mean_absolute_difference_in_changes_between_members_as_percent_of_their_mean_size": 70.0}, "RPBE against r²SCAN+rVV10": {"on_each_member's_sign": {"agree": 3, "disagree": 0}, "on_each_pair's_order": {"agree": 1, "disagree": 0, "too_close_to_tell": 2}, "mean_difference": -0.227, "mean_absolute_difference_as_percent_of_the_mean_size": 16.8, "mean_absolute_difference_in_changes_between_members_as_percent_of_their_mean_size": 100.0}}}, {"quantity": "the adsorption energy, in eV", "methods_and_checks": ["Plane-wave PAW DFT on slabs in the DFT code, with no zero-point terms. A learned potential proposed the structures, r²SCAN+rVV10 converged them, and any other method is a single point on those. For five abstractions of H from silanes and germane by H or Br atoms in the gas, whose measured activation energies are 0.03 to 0.22 eV, r²SCAN+rVV10 and HSE06-D3(BJ) gave no barrier, and CCSD(T) on r²SCAN+rVV10's paths was 67% too low, so all missed our mark. RPBE has no dispersion term, so can put a state that dispersion binds, as it does a large adsorbed molecule, far too high. The methods' agreement is therefore also counted without it. A value “on a cluster” is a hybrid's on the slab, corrected to the named method on a cluster that is cut from it, and so isn't independent of that hybrid's."], "members": [{"member": "4H-SiC(000-1), with one H on each top C atom; site 1; (*Si)₃CH; bond to H", "note": "Its own record lists a doubt. It rests on a state in which the gas has taken part of an electron from the slab with no covalent bond, which semilocal DFT probably puts too low.", "r²SCAN+rVV10": -0.94, "HSE06-D3(BJ)": -0.64, "rev-vdW-DF2": -1.08, "RPBE": -0.77}, {"member": "diamond(100)-(2×1), with one H on each dimer atom; site 1; (*C)₂(*CH)CH; bond to H", "note": "Its own record lists a doubt. It rests on a state in which the gas has taken part of an electron from the slab with no covalent bond, which semilocal DFT probably puts too low.", "r²SCAN+rVV10": -0.77, "CCSD(T) on a cluster": -0.41, "HSE06-D3(BJ)": -0.54, "rev-vdW-DF2": -0.83, "RPBE": -0.52, "ωB97M-V on a cluster": -0.43}, {"member": "diamond(111), with one H on each top C atom; site 1; (*C)₃CH; bond to H", "note": "Its own record lists a doubt. It rests on a state in which the gas has taken part of an electron from the slab with no covalent bond, which semilocal DFT probably puts too low.", "r²SCAN+rVV10": -1.04, "HSE06-D3(BJ)": -0.66, "rev-vdW-DF2": -1.07, "RPBE": -0.8}], "agreement": {"margin": 0.03, "all methods but RPBE and CCSD(T) on a cluster and ωB97M-V on a cluster": {"on_each_member's_sign": {"agree": 3, "disagree": 0}, "on_each_pair's_order": {"agree": 2, "disagree": 0, "too_close_to_tell": 1}}, "all methods": {"on_each_member's_sign": {"agree": 3, "disagree": 0}, "on_each_pair's_order": {"agree": 2, "disagree": 0, "too_close_to_tell": 1}}, "HSE06-D3(BJ) against r²SCAN+rVV10": {"on_each_member's_sign": {"agree": 3, "disagree": 0}, "on_each_pair's_order": {"agree": 2, "disagree": 0, "too_close_to_tell": 1}, "mean_difference": 0.303, "mean_absolute_difference_as_percent_of_the_mean_size": 33.1, "mean_absolute_difference_in_changes_between_members_as_percent_of_their_mean_size": 55.6}, "rev-vdW-DF2 against r²SCAN+rVV10": {"on_each_member's_sign": {"agree": 3, "disagree": 0}, "on_each_pair's_order": {"agree": 2, "disagree": 0, "too_close_to_tell": 1}, "mean_difference": -0.0767, "mean_absolute_difference_as_percent_of_the_mean_size": 8.4, "mean_absolute_difference_in_changes_between_members_as_percent_of_their_mean_size": 40.7}, "RPBE against r²SCAN+rVV10": {"on_each_member's_sign": {"agree": 3, "disagree": 0}, "on_each_pair's_order": {"agree": 2, "disagree": 0, "too_close_to_tell": 1}, "mean_difference": 0.22, "mean_absolute_difference_as_percent_of_the_mean_size": 24.0, "mean_absolute_difference_in_changes_between_members_as_percent_of_their_mean_size": 29.6}}}, {"quantity": "the reaction energy, in eV", "methods_and_checks": ["Plane-wave PAW DFT on slabs in the DFT code, with no zero-point terms. A learned potential proposed the structures, r²SCAN+rVV10 converged them, and any other method is a single point on those. For five abstractions of H from silanes and germane by H or Br atoms in the gas, whose measured activation energies are 0.03 to 0.22 eV, r²SCAN+rVV10 and HSE06-D3(BJ) gave no barrier, and CCSD(T) on r²SCAN+rVV10's paths was 67% too low, so all missed our mark. RPBE has no dispersion term, so can put a state that dispersion binds, as it does a large adsorbed molecule, far too high. The methods' agreement is therefore also counted without it. A value “on a cluster” is a hybrid's on the slab, corrected to the named method on a cluster that is cut from it, and so isn't independent of that hybrid's."], "members": [{"member": "4H-SiC(000-1), with one H on each top C atom; site 1; (*Si)₃CH; bond to H", "note": "Its own record lists a doubt.", "r²SCAN+rVV10": 0.37, "CCSD(T) on a cluster": 0.6, "HSE06-D3(BJ)": 0.5, "rev-vdW-DF2": 0.4, "RPBE": 0.37, "ωB97M-V on a cluster": 0.66}, {"member": "diamond(100)-(2×1), with one H on each dimer atom; site 1; (*C)₂(*CH)CH; bond to H", "note": "Its own record lists a doubt.", "r²SCAN+rVV10": 0.55, "CCSD(T) on a cluster": 0.83, "HSE06-D3(BJ)": 0.69, "rev-vdW-DF2": 0.63, "RPBE": 0.56, "ωB97M-V on a cluster": 0.88}, {"member": "diamond(111), with one H on each top C atom; site 1; (*C)₃CH; bond to H", "note": "Its own record lists a doubt.", "r²SCAN+rVV10": 0.37, "CCSD(T) on a cluster": 0.66, "HSE06-D3(BJ)": 0.51, "rev-vdW-DF2": 0.44, "RPBE": 0.34, "ωB97M-V on a cluster": 0.7}], "agreement": {"margin": 0.03, "all methods but CCSD(T) on a cluster and RPBE and ωB97M-V on a cluster": {"on_each_member's_sign": {"agree": 3, "disagree": 0}, "on_each_pair's_order": {"agree": 2, "disagree": 0, "too_close_to_tell": 1}}, "all methods": {"on_each_member's_sign": {"agree": 3, "disagree": 0}, "on_each_pair's_order": {"agree": 2, "disagree": 0, "too_close_to_tell": 1}}, "HSE06-D3(BJ) against r²SCAN+rVV10": {"on_each_member's_sign": {"agree": 3, "disagree": 0}, "on_each_pair's_order": {"agree": 2, "disagree": 0, "too_close_to_tell": 1}, "mean_difference": 0.137, "mean_absolute_difference_as_percent_of_the_mean_size": 31.8, "mean_absolute_difference_in_changes_between_members_as_percent_of_their_mean_size": 5.6}, "rev-vdW-DF2 against r²SCAN+rVV10": {"on_each_member's_sign": {"agree": 3, "disagree": 0}, "on_each_pair's_order": {"agree": 2, "disagree": 0, "too_close_to_tell": 1}, "mean_difference": 0.06, "mean_absolute_difference_as_percent_of_the_mean_size": 14.0, "mean_absolute_difference_in_changes_between_members_as_percent_of_their_mean_size": 27.8}, "CCSD(T) on a cluster against r²SCAN+rVV10": {"on_each_member's_sign": {"agree": 3, "disagree": 0}, "on_each_pair's_order": {"agree": 2, "disagree": 0, "too_close_to_tell": 1}, "mean_difference": 0.267, "mean_absolute_difference_as_percent_of_the_mean_size": 62.0, "mean_absolute_difference_in_changes_between_members_as_percent_of_their_mean_size": 33.3}, "RPBE against r²SCAN+rVV10": {"on_each_member's_sign": {"agree": 3, "disagree": 0}, "on_each_pair's_order": {"agree": 2, "disagree": 0, "too_close_to_tell": 1}, "mean_difference": -0.00667, "mean_absolute_difference_as_percent_of_the_mean_size": 3.1, "mean_absolute_difference_in_changes_between_members_as_percent_of_their_mean_size": 22.2}, "ωB97M-V on a cluster against r²SCAN+rVV10": {"on_each_member's_sign": {"agree": 3, "disagree": 0}, "on_each_pair's_order": {"agree": 2, "disagree": 0, "too_close_to_tell": 1}, "mean_difference": 0.317, "mean_absolute_difference_as_percent_of_the_mean_size": 73.6, "mean_absolute_difference_in_changes_between_members_as_percent_of_their_mean_size": 22.2}}}]}